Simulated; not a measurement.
{"material": "amorphous Nb₆₂Ti₂₃Zr₁₅ oxide", "family": "optical oxide films and glasses", "design": {"base": "Nb", "second": "Zr", "second_percent": 15, "third": "Ti", "third_percent": 23, "fourth": null, "fourth_percent": 0}, "nominal_atomic_percent": {"Nb": 18.73, "O": 69.79, "Ti": 6.95, "Zr": 4.53}, "method": "One cell of this glass, which learned potentials quenched from the melt and DFT then relaxed. One cell's values scatter about the glass's. Springs kept the hot anions from pairing. So fast a quench leaves more disorder than a real glass has, and the composition may really crystallise or unmix. VASP then calculated the cells in r²SCAN+rVV10 at one k-point, without spin. A learned potential proposes how the ions follow a strain or a field, and directions in which it slides are pinned. That can leave one cell's modulus a fifth too high. The moduli are Voigt's averages, an upper bound. Neighbours are counted within 1.32 times the cation's usual distance to its three nearest anions, and their means are over the cations. The mean bond length averages each kind of bond's median. The formation energy is from the elements' crystals and molecules, with no correction. The electrons' responses are plain r²SCAN's. The spectrum is of independent electrons on a finer mesh, with the empty bands raised by HSE06's shift. Tauc's line is fitted where α is 30,000 to 200,000 per cm, and no gap is given where it ends well below the cells' lowest transitions. The index is at 633 nm, from ε∞ in a finite field, with that spectrum's dispersion.", "check_against_measurements": {"summary": "Against measurements on dense films and bulk glasses of oxides and oxynitrides, this method's mean error, and its root-mean-square error in a change, were: density 1% low and 5% (45 cases); Young's modulus 18% low and 21% (29 cases); index 1% high and 3% (34 cases); dielectric constant κ 3% low and 37% (76 cases); Tauc gap 13% low and 23% (31 cases, and 1 with no value). Over amorphous materials of all sorts, they were 1% high and 2% for 50 bond lengths, and 1% high and 13% for 53 coordination numbers. No formation energy or thermal conductivity was compared.", "properties": {"density": {"bar": "met", "least_change_taken_as_resolved": "12%"}, "Young's modulus": {"bar": "missed, with an error in a change of 21% (23% among films), against a bar of 11% and 64% for predicting no change", "least_change_taken_as_resolved": "26%"}, "refractive index": {"bar": "missed, with an error in a change of 4.1% among films, against a bar of 3.5% and 19% for predicting no change", "least_change_taken_as_resolved": "7%"}, "dielectric constant κ": {"bar": "missed, with an error in a change of 37% (45% among films), against a bar of 15% and 90% for predicting no change", "least_change_taken_as_resolved": "57%"}, "Tauc gap": {"bar": "missed, with an error in a change of 23%, against a bar of 9% and 39% for predicting no change", "least_change_taken_as_resolved": "26%"}, "mean bond length": {"bar": "missed, with an error in a change of 2.7% among films, against a bar of 2% and 22% for predicting no change", "least_change_taken_as_resolved": "4%"}, "mean coordination number": {"bar": "missed, with an error in a change of 13% (15% among films), against a bar of 10% and 69% for predicting no change", "least_change_taken_as_resolved": "17%"}}}, "atoms_in_the_cell": {"Nb": 18, "O": 69, "Ti": 7, "Zr": 5}, "density_g_per_cm3": 4.446, "youngs_modulus_gpa": 93.683, "mean_coordination": 5.833, "mean_bond_length_angstrom": 2.003, "formation_energy_ev_per_atom": -3.052, "static_dielectric_constant": 21.526, "refractive_index": 2.209, "tauc_gap_ev": 4.124, "bulk_modulus_gpa": 67.931, "shear_modulus_gpa": 36.878, "electronic_dielectric_constant": 4.632, "hse06_gap_between_levels_at_gamma_ev": 4.105, "failures": [], "structure_from_the_learned_potential": {"cubic_cell_side_angstrom": 11.043, "positions_angstrom": {"Nb": [[9.179, 9.362, 7.37], [7.964, 5.733, 7.242], [9.09, 2.475, 6.572], [10.172, 6.892, 2.937], [2.696, 1.572, 3.797], [1.062, 8.942, 5.706], [1.357, 4.877, 4.409], [0.717, 0.826, 0.119], [2.73, 8.069, 8.266], [4.269, 8.862, 0.442], [5.741, 10.471, 2.908], [5.354, 5.896, 4.724], [7.065, 0.156, 5.835], [3.119, 2.072, 9.191], [4.868, 5.315, 1.068], [10.64, 1.373, 3.405], [9.069, 5.625, 11.017], [4.446, 1.674, 1.14]], "O": [[5.789, 10.95, 7.316], [2.796, 9.428, 4.903], [4.467, 7.455, 4.707], [5.044, 5.479, 10.107], [6.957, 4.469, 8.082], [4.833, 1.903, 10.187], [4.476, 3.405, 8.316], [2.652, 8.033, 1.211], [1.316, 3.117, 3.792], [2.704, 5.924, 3.701], [3.599, 1.461, 5.361], [2.134, 3.598, 8.352], [1.105, 1.851, 9.519], [4.865, 10.593, 0.711], [6.674, 7.215, 8.238], [3.111, 5.483, 1.058], [10.226, 2.104, 5.196], [6.962, 6.218, 5.62], [3.869, 0.441, 2.759], [10.437, 8.885, 8.784], [8.735, 0.318, 6.869], [1.557, 7.133, 9.456], [10.079, 1.5, 11.025], [8.545, 10.482, 0.812], [6.909, 9.146, 2.303], [2.788, 1.231, 0.083], [10.018, 2.652, 8.126], [10.684, 5.629, 4.346], [2.139, 9.688, 7.289], [9.013, 8.085, 3.922], [0.861, 8.073, 3.996], [9.269, 2.221, 2.454], [0.923, 1.331, 1.959], [9.903, 4.111, 10.492], [5.381, 7.235, 0.777], [3.507, 2.776, 2.311], [1.237, 4.673, 10.611], [9.858, 8.445, 1.652], [10.606, 9.908, 6.096], [5.732, 8.743, 9.93], [4.49, 8.818, 7.478], [7.421, 9.197, 6.512], [0.642, 6.353, 1.867], [10.003, 10.739, 3.276], [4.443, 9.008, 2.573], [7.475, 2.306, 10.343], [0.314, 10.107, 10.976], [6.279, 1.127, 1.955], [4.518, 4.618, 5.776], [7.246, 5.165, 10.837], [10.539, 6.932, 10.564], [3.289, 0.781, 7.997], [1.103, 7.494, 6.924], [7.229, 2.03, 5.937], [1.273, 0.52, 4.334], [9.055, 5.786, 1.919], [8.918, 4.365, 6.31], [8.082, 9.646, 8.964], [7.556, 10.833, 3.988], [9.385, 7.432, 6.994], [5.419, 3.497, 0.823], [3.226, 8.992, 9.867], [8.051, 7.537, 10.798], [5.318, 10.533, 4.839], [3.526, 6.362, 7.813], [0.162, 5.164, 8.147], [5.555, 5.419, 2.907], [1.909, 4.682, 6.108], [8.988, 5.999, 8.89]], "Ti": [[1.474, 6.28, 0.217], [3.407, 4.636, 7.323], [10.72, 6.861, 8.493], [0.305, 3.696, 9.193], [6.431, 6.952, 10.11], [8.684, 9.464, 2.763], [6.243, 9.095, 8.145]], "Zr": [[9.491, 9.064, 10.688], [2.895, 7.956, 3.338], [3.882, 10.609, 6.414], [8.236, 1.427, 0.846], [6.068, 3.581, 9.748]]}}, "structure_relaxed_by_dft": {"cubic_cell_side_angstrom": 11.004, "positions_angstrom": {"Nb": [[9.128, 9.339, 7.346], [7.972, 5.745, 7.182], [9.061, 2.471, 6.579], [10.104, 6.872, 2.966], [2.692, 1.571, 3.768], [1.031, 8.897, 5.664], [1.337, 4.864, 4.387], [0.741, 0.79, 0.135], [2.692, 8.056, 8.236], [4.261, 8.836, 0.413], [5.729, 10.437, 2.887], [5.333, 5.879, 4.69], [7.028, 0.172, 5.809], [3.109, 2.058, 9.143], [4.868, 5.278, 1.069], [10.618, 1.384, 3.418], [9.032, 5.607, 11.001], [4.446, 1.666, 1.105]], "O": [[5.758, 10.919, 7.286], [2.774, 9.365, 4.861], [4.495, 7.466, 4.643], [5.033, 5.456, 10.047], [6.959, 4.48, 8.045], [4.837, 1.866, 10.116], [4.461, 3.388, 8.267], [2.627, 7.964, 1.158], [1.29, 3.102, 3.772], [2.74, 5.882, 3.722], [3.626, 1.474, 5.317], [2.123, 3.584, 8.34], [1.103, 1.842, 9.504], [4.886, 10.566, 0.677], [6.654, 7.209, 8.187], [3.111, 5.442, 1.075], [10.21, 2.092, 5.21], [6.941, 6.195, 5.579], [3.872, 0.44, 2.736], [10.389, 8.851, 8.75], [8.698, 0.333, 6.869], [1.538, 7.114, 9.438], [10.067, 1.473, 0.007], [8.511, 10.446, 0.834], [6.876, 9.086, 2.307], [2.788, 1.212, 0.069], [9.984, 2.662, 8.132], [10.625, 5.626, 4.376], [2.102, 9.662, 7.23], [8.969, 8.076, 3.952], [0.839, 8.028, 3.958], [9.264, 2.238, 2.459], [0.946, 1.306, 1.972], [9.864, 4.084, 10.505], [5.35, 7.203, 0.761], [3.487, 2.773, 2.27], [1.241, 4.667, 10.593], [9.824, 8.41, 1.673], [10.528, 9.852, 6.05], [5.687, 8.705, 9.882], [4.455, 8.792, 7.432], [7.388, 9.183, 6.46], [0.63, 6.281, 1.906], [9.982, 10.699, 3.292], [4.399, 8.988, 2.507], [7.489, 2.293, 10.274], [0.32, 10.034, 10.957], [6.276, 1.132, 1.942], [4.493, 4.623, 5.767], [7.208, 5.132, 10.824], [10.501, 6.923, 10.561], [3.251, 0.776, 7.935], [1.083, 7.46, 6.898], [7.201, 2.04, 5.919], [1.292, 0.508, 4.351], [8.983, 5.773, 1.948], [8.92, 4.362, 6.284], [8.028, 9.623, 8.934], [7.526, 10.832, 3.95], [9.34, 7.39, 6.973], [5.42, 3.457, 0.791], [3.199, 9.002, 9.812], [8.004, 7.509, 10.78], [5.301, 10.488, 4.808], [3.503, 6.356, 7.801], [0.164, 5.145, 8.129], [5.562, 5.372, 2.886], [1.88, 4.656, 6.086], [8.947, 5.994, 8.897]], "Ti": [[1.465, 6.284, 0.259], [3.385, 4.631, 7.295], [10.685, 6.826, 8.486], [0.315, 3.678, 9.199], [6.397, 6.906, 10.057], [8.653, 9.451, 2.768], [6.198, 9.071, 8.098]], "Zr": [[9.452, 9.022, 10.665], [2.884, 7.908, 3.294], [3.849, 10.568, 6.365], [8.218, 1.442, 0.849], [6.073, 3.556, 9.671]]}}, "run_times": ["melt and quench on the learned potential PET-MAD-S 1.6, 6 runs (96 to 103 atoms): 3,389 to 4,074 s each on 4 vCPUs (Intel Xeon).", "r²SCAN+rVV10 relaxation in VASP, 6 runs (96 to 103 atoms): 526 to 2,192 s each on 16 vCPUs (AMD EPYC, Intel Xeon).", "r²SCAN response to a field in VASP, 4 runs (99 to 103 atoms): 1,895 to 3,847 s each on 16 vCPUs (AMD EPYC, Intel Xeon).", "r²SCAN+rVV10 force constants in VASP, 4 runs (99 to 103 atoms): 684 to 1,448 s each on 16 vCPUs (AMD EPYC, Intel Xeon).", "r²SCAN+rVV10 elastic constants in VASP, 6 runs (96 to 103 atoms): 783 to 1,351 s each on 16 vCPUs (AMD EPYC, Intel Xeon).", "HSE06 levels in VASP, 4 runs (99 to 103 atoms): 245 to 309 s each on 16 vCPUs (AMD EPYC, Intel Xeon).", "r²SCAN optical spectrum in VASP, 4 runs (99 to 103 atoms): 691 to 1,161 s each on 16 vCPUs (AMD EPYC, Intel Xeon)."]}